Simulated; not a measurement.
{"fragment": "ZrBr2", "formula": "ZrBr2", "face": "D0₂₃-ZrAl₃(110)", "about": "Part of a network of reactions for the thermal atomic layer deposition of ZrAl3 on itself. The slab was cut from the crystal at rev-vdW-DF2's lattice (a = 4.007, c = 17.296 Å), and is 8.6 Å thick, with its lowest 57% of atoms held and Al outermost. In rev-vdW-DF2 it had the lowest surface energy of 26 endings of 5 low-index faces that aren't polar, each in its smallest cell, at chemical potentials midway between those of the film's equilibria with its two neighbouring solids. In rev-vdW-DF2's tests of this slab with Cl, CO and an adatom, a finer k-mesh than the energies' moved an energy of adsorption by up to 0.03 eV (1.9%), a wider cell (where the site was the same) by 0.01 eV (0.7%), and more held layers by 0.05 eV (3.6%), where the percentages are of those energies' mean size. The film is taken to be this form of the crystal, though it may grow in another, or be amorphous.", "method": "Plane-wave PAW DFT. rev-vdW-DF2 made the structures and vibrations, from starts that learned potentials proposed, and r²SCAN+rVV10, optB88-vdW and RPBE are single points on those structures. optB88-vdW is close kin to rev-vdW-DF2, so their agreement shows little, and RPBE has no dispersion, so it binds large fragments too weakly. A star marks what is adsorbed. Each fragment is alone in its cell on a clean face, where a film that grows is crowded and rough. Energies are electronic, with no zero-point energy unless they say so. The slab is Al66Zr18, with its lowest 48 atoms held, in a cell of 1.47 nm² by 25 Å, with a dipole correction. Its k-mesh is 2×2 shifted for structures and 3×3 shifted for energies, which are extrapolated from a Gaussian smearing of 0.2 eV. Each energy had a search for lower electronic states. rev-vdW-DF2's also tested for a magnet, and the other methods have spin only where it found one. Free molecules and solids were relaxed in rev-vdW-DF2 too, in cells and meshes of their own, and each method has one cutoff for them and the slab. Atoms count as bonded within 1.22 times the sum of their covalent radii plus 0.1 Å, and hollows of different stacking aren't told apart. Wavenumbers are with the slab held still, so by the reduced mass the stretch of a bond to one of its atoms is too low, by up to about half where that atom is much the lighter.", "search": "The learned potential PET-MAD relaxed 112 starts, which were made by docking it at random sites. It then tried 64 changes to the lowest. Another learned potential relaxed 144 more starts. DFT relaxed 5 of the proposed structures.", "known_errors": ["Against 9 binding energies of H, O and small molecules on Ru, Rh and Ir, derived from measurements, the mean absolute error was 0.33 eV (29% of the mean size) in rev-vdW-DF2, 0.49 (43%) in r²SCAN+rVV10, 0.33 (29%) in optB88-vdW and 0.29 (25%) in RPBE. In rev-vdW-DF2, all of them were too strong. RPBE's error is mostly that of NH₃ and two alkanes, which it binds too weakly or not at all. In rev-vdW-DF2, 7 differences between them of over 0.2 eV (0.61 on average) were 25% off, and 100% had the right sign. So rev-vdW-DF2 missed our pass mark (0.2 eV and 25%, with differences under 50% off and 85% right in sign). Trends between faces are barely tested. No measured case had a halogen, a precursor or a large ligand, or was on Mo or a compound.", "In all 26 whole reactions that were checked against tabulated enthalpies (of metal halides, carbonyls and RuO₄), all four methods put the way from the gaseous precursor to the film too far uphill, by a mean 1.6 to 1.9 eV a molecule (47% to 57% of the mean size). Their spread doesn't show this error, and how it's shared among the steps is unknown.", "A random 75 early fragments were searched again, about three times as hard and from another seed. In rev-vdW-DF2 that found a state over 0.1 eV lower (3% of a mean formation energy) in 6 of them, by at most 0.8 eV. The larger ones among them had had about 50 to 65 starts on PET-MAD, where later ones have 112."], "formation_energy_eV": {"reaction": "Zr(solid) + 2 HBr(g) → ZrBr2* + H2(g)", "rev-vdW-DF2": -4.13, "r²SCAN+rVV10": -4.45, "optB88-vdW": -4.26, "RPBE": -3.68, "range": "0.77 eV, 19% of their mean size (0.32 eV without RPBE)", "signs": "agree"}, "in_rev-vdW-DF2": {"bonded": "Zr to 5 Al; Br to 1 Al (×2)", "bonds_to_the_slab_Å": {"Zr1–Al(s)": [2.79, 2.86, 2.93, 2.95, 3.07], "Br2–Al(s)": [2.98], "Br3–Al(s)": [2.84]}, "own_bonds_Å": {"Zr1–Br2": 2.57, "Zr1–Br3": 2.6}, "bader_charge_e": -0.05, "bader_charges_e": {"Zr1": 1.23, "Br2": -0.62, "Br3": -0.66}, "work_function_eV": {"clean": 4.21, "with_it": 4.47}, "largest_move_of_a_slab_atom_Å": 0.34, "wavenumbers_cm-1": "22 33 38 54 65 121 126 224 247", "structure_Å": "Zr1 0.00 0.00 1.33; Br2 -2.06 -0.24 2.86; Br3 2.31 0.06 2.53; Al(s) -0.02 0.05 -1.46; Al(s) -2.59 0.55 0.03; Al(s) -0.54 2.53 0.11; Al(s) 0.54 -2.46 -0.18; Al(s) 2.59 -0.48 -0.25"}, "run_times": ["a search for a fragment's poses with the learned potential PET-MAD (87 atoms): 360 s on 16 vCPUs (Intel Xeon).", "relaxations with a learned potential, and not DFT (87 atoms): 26 s on one shared H100.", "rev-vdW-DF2 relaxation of a slab, 6 runs (84 to 87 atoms): 34 to 161 s each on 16 vCPUs (AMD EPYC, Intel Xeon).", "rev-vdW-DF2 single point on a slab, with a search for lower electronic states, 3 runs (84 to 87 atoms): 63 to 494 s each on 16 vCPUs (AMD EPYC, Intel Xeon).", "r²SCAN+rVV10 single point on a slab, with a search for lower electronic states, 2 runs (84 to 87 atoms): 88 to 99 s each on 16 vCPUs (AMD EPYC).", "optB88-vdW single point on a slab, with a search for lower electronic states, 2 runs (84 to 87 atoms): 56 to 143 s each on 16 vCPUs (AMD EPYC, Intel Xeon).", "RPBE single point on a slab, with a search for lower electronic states, 2 runs (84 to 87 atoms): 22 to 31 s each on 16 vCPUs (AMD EPYC).", "rev-vdW-DF2 force constants of an adsorbate by finite differences in the DFT code (87 atoms): 162 s on 16 vCPUs (AMD EPYC)."]}